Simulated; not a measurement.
{"material": "amorphous Si₇₁B₂₄P₅ oxide", "nominal_atomic_percent": {"B": 8.26, "O": 65.58, "P": 1.72, "Si": 24.44}, "how_its_cells_were_made": "The learned potential PET-MAD-S 1.6 cooled 6 melts of about 100 atoms (starting temperature 4300 to 4500 K) at 120 K/ps, with its pressure corrected to DFT's, to 45% of their starting temperature, and then to 300 K in a few ps. VASP, in r²SCAN+rVV10 without spin, then relaxed each glass's atoms and volume at 0 K. Springs kept the hot anions from pairing. So fast a quench leaves more disorder than a real glass has, and the composition may really crystallise or unmix.", "cell": "Number 4 of 6. One cell's values scatter about the glass's.", "atoms_in_the_cell": {"B": 8, "O": 65, "P": 2, "Si": 24}, "structure": {"method": "A learned potential's quench, last relaxed in r²SCAN+rVV10 by our DFT code.", "cubic_cell_side_angstrom": 11.236, "positions_angstrom": {"B": [[5.04, 0.1, 4.71], [7.78, 0.69, 10.7], [9.34, 9.83, 3.14], [7.31, 2.46, 0.85], [4.86, 8.85, 1.58], [5.14, 2.51, 4.65], [0.17, 3.89, 9.72], [3.99, 8.33, 9.61]], "O": [[4.94, 7.97, 2.61], [0.48, 0.21, 2.2], [0.67, 0.29, 4.8], [7.48, 2.02, 10.82], [8.29, 11.14, 6.09], [7.05, 3.76, 1.11], [10.03, 9.42, 2.01], [8.85, 5.51, 0.47], [2.98, 0.04, 10.97], [4.08, 7.09, 9.06], [2.02, 6.69, 2.86], [6.01, 9.2, 0.91], [4.36, 5.47, 3.04], [9.08, 6.73, 5.16], [2.88, 8.13, 4.81], [10.87, 4.76, 4.63], [4.65, 1.87, 9.97], [9.09, 0.36, 10.93], [4.93, 0.88, 1.22], [5.18, 3.7, 5.3], [2.79, 8.77, 10.04], [0.92, 3.74, 10.85], [1.11, 9.12, 3.16], [9.18, 6.57, 2.63], [9.6, 11.09, 3.65], [0.76, 0.91, 7.26], [1.78, 4.14, 3.15], [11.04, 6.75, 0.9], [6.85, 5.27, 10.08], [4.41, 10.27, 5.24], [7.63, 8.52, 10.17], [5.1, 9.16, 9.69], [5.74, 11.19, 3.53], [2.34, 1.79, 9.05], [2.99, 2.53, 0.66], [8.47, 8.91, 3.72], [8.54, 9.22, 7.74], [6.31, 6.17, 1.28], [7.31, 1.53, 1.89], [11.19, 2.86, 8.84], [4.36, 8.34, 6.89], [10.84, 5.08, 9.47], [6.4, 6.7, 7.87], [8.54, 4.97, 8.03], [4.93, 1.33, 5.32], [1.09, 9.56, 0.53], [4.26, 5.64, 6.82], [2.07, 9.95, 6.48], [2.83, 5.13, 0.95], [3.91, 3.03, 7.47], [10.11, 9.43, 9.84], [5.32, 2.52, 3.29], [6.82, 6.68, 3.8], [10.79, 5.91, 6.97], [10.95, 2.37, 3.49], [3.62, 9.29, 1.26], [3.3, 4.11, 9.8], [9.41, 0.23, 8.34], [0.4, 7.27, 4.87], [10.51, 4.54, 2.06], [9.48, 7.11, 8.97], [6.18, 4.1, 7.79], [10.6, 10.06, 6.62], [0.3, 0.44, 9.85], [6.83, 11.02, 10.38]], "P": [[9.99, 5.91, 1.47], [9.14, 10.53, 7.09]], "Si": [[2.62, 9.75, 0.08], [6.39, 9.47, 10.6], [3.89, 1.31, 0.08], [4.89, 4.14, 6.82], [10.59, 6.16, 5.39], [0.76, 10.89, 6.27], [5.6, 6.51, 2.71], [0.82, 1.5, 8.74], [8.34, 7.28, 3.83], [5.84, 1.2, 2.5], [1.6, 7.8, 3.92], [3.64, 2.72, 9.01], [3.42, 9.2, 5.88], [0.15, 3.94, 3.33], [7.24, 5.19, 0.4], [9.93, 5.73, 8.32], [2.49, 3.91, 11.2], [10.99, 0.75, 3.54], [4.8, 6.95, 7.61], [10.08, 11.03, 9.8], [0.37, 9.84, 1.93], [7.03, 5.29, 8.47], [8.92, 8.55, 9.2], [2.79, 5.32, 2.55]]}}, "density": {"method": "The volume that VASP's r²SCAN+rVV10 gave after the learned potential's quench.", "known_error": "It was 4% from the measured density (root mean square) in 45 oxide glasses and dense films.", "g_per_cm3": 2.18}, "thermal_conductivity": {"method": "Calculated by the harmonic theory of Allen and Feldman, in r²SCAN+rVV10 without spin, by our plane-wave PAW DFT code. That relaxed the cell's atoms again at its volume, to 0.003 eV/Å, and found its force constants by perturbation theory, at 500 eV and Γ. They were interpolated to 4×4×4 wavevectors, with the long-ranged forces of the Born charges. A mode's diffusivity sums its couplings to the others by the heat flux, and we gave that sum's delta function a Gaussian's standard deviation of 1.6 meV, which is four spacings of the lower half of the modes. The modes have Bose–Einstein statistics, and the structure is frozen at every temperature. Anharmonicity, the long free paths of sound waves, any electrons' heat and a film's interfaces are left out.", "known_error": "It usually reads low, and it failed its check on films. For about 55 bulk oxide glasses at room temperature, it gave a median 0.8 of the measured value, and 0.65 to 1.1 for eight in ten. About a quarter of those were measured as diffusivities, which we multiplied by our own heat capacities. For 19 oxide and nitride films the median was 0.8 too, but that range was 0.5 to 1.6, and it predicted the changes between one laboratory's films no better than assuming none. In–Zn and In–Ga–Zn oxides read 0.45 to 0.75, and no oxide of Hf or Zr could be checked. Other temperatures are nearly unchecked, and the cold values can be much lower still, as Si₃N₄'s was at 100 K.", "at_300_k_w_per_m_k": 0.778, "along_x_y_and_z_at_300_k_w_per_m_k": [0.725, 0.873, 0.735], "by_temperature_w_per_m_k": {"100 K": 0.404, "150 K": 0.542, "200 K": 0.643, "250 K": 0.719, "300 K": 0.778, "400 K": 0.861, "500 K": 0.915, "600 K": 0.951}}, "dielectric_response": {"method": "Perturbation theory in r²SCAN+rVV10 by our DFT code, on a shifted 2×2×2 mesh, with the ions' part from the harmonic modes at Γ. One soft mode can dominate that part in a cell.", "known_error": "These weren't themselves checked against measurements. In 356 oxide cells both constants were a median 2% above those of a method in VASP, whose static constant erred by about 25% against measured oxides. That one was 1.6 to 1.8 times too high for five of nine films with much La or Zr, and only 0.4 to 0.6 of the four highest measured constants, those of Nb₂O₅, SrTa₂O₆, LaLuO₃ and a bismuth borate.", "electronic_dielectric_constant": 2.15, "static_dielectric_constant": 3.78, "mean_born_charges_e": {"B": 2.18, "O": -1.56, "P": 3.26, "Si": 3.24}}, "run_times": ["r²SCAN+rVV10 relaxation, perturbation theory with a field and Allen–Feldman sums in our DFT code (99 atoms): 403 s on 16 vCPUs (AMD EPYC)."]}